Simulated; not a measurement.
{"formula": "Pd2PtAg5", "space_group": "Immm", "property": "relaxed structure and formation energy", "method": {"name": "r²SCAN", "program": "dft", "known_error": "On alloys and other crystals with few anions or none in our tests, it missed measured formation enthalpies by 0.05 eV per atom and volumes by 1.5% on average. Its competing phases and elements may have used any of our builds. Put on one zero, their energies agreed within 0.13 meV per atom in nine of ten, but about one magnetic run in fifty ended in another state."}, "notes": ["A learned potential took the relaxation's first steps, and DFT finished it. No distortion of lower symmetry was looked for, except any that an order of spins or orbitals brings, so the crystal may be unstable against one.", "The values with spin–orbit coupling rest on a further run, with no atom moved. All the others leave it out.", "The hull is built from a list of measured and predicted phases of these elements, in the same method. Most of those were relaxed by a learned potential and then loosely by DFT, which in a few left the potential's cell as it was.", "In our tests the cohesive energies of 22 transition metals missed by 0.4 eV per atom on average, and a compound carries its elements' errors in proportion.", "The states at the Fermi level are averaged over about 0.1 eV.", "A label such as Ag1 counts that element's sites, in the structure's order.", "The formation energy is relative to fcc Pd (ferromagnetic in r²SCAN, unlike the real metal; the moments lower that metal by about 10 meV per Pd atom), fcc Pt and fcc Ag.", "Our list of phases has no other structure of this formula, so none was compared."], "structure": {"cell": {"a": 2.765, "b": 9.057, "c": 10.538}, "sites": [["Pd", "4i", 0, 0, 0.2364], ["Pt", "2b", 0, 0.5, 0.5], ["Ag", "2c", 0.5, 0.5, 0], ["Ag", "8l", 0, 0.2663, 0.1292]], "relaxed_in": "r²SCAN", "before_relaxation": {"source": "a calculated one from the Alexandria database", "space_group": "Immm", "cell": {"a": 2.786, "b": 9.182, "c": 10.66}, "sites": [["Pd", "4i", 0, 0, 0.2356], ["Pt", "2b", 0, 0.5, 0.5], ["Ag", "2c", 0.5, 0.5, 0], ["Ag", "8l", 0, 0.2665, 0.1293]]}}, "values": {"formation_energy_eV_per_atom": 0.012, "energy_above_hull_meV_per_atom": 89, "cohesive_energy_eV_per_atom": 3.52, "band_gap_eV": 0.0, "states_at_fermi_level_per_eV_per_atom": 0.36, "unenhanced_sommerfeld_coefficient_mJ_per_K2_per_mol_of_atoms": 0.84, "density_g_per_cm3": 11.92, "volume_Å3_per_atom": 16.49, "magnetic_order": "none", "formation_energy_with_spin_orbit_eV_per_atom": 0.016, "band_gap_with_spin_orbit_eV": 0.0, "states_at_fermi_level_with_spin_orbit_per_eV_per_atom": 0.36, "dimensions_of_bonding": 3, "is_polar": false, "nearest_neighbours_Å": {"Pd–Ag": 2.66, "Ag–Ag": 2.72, "Pt–Pt": 2.77}, "neighbours": {"Pd": "7 Ag (2 at 2.66, 1 at 2.78 and 4 at 2.90 Å), 2 Pd at 2.77 Å and 2 Pt at 2.85 Å", "Pt": "2 Pt at 2.77 Å, 4 Pd at 2.85 Å and 8 Ag at 3.10 Å", "Ag1": "10 Ag (2 at 2.77 and 8 at 2.87 Å) and 2 Pd at 2.78 Å [cuboctahedron]", "Ag2": "3 Pd (1 at 2.66 and 2 at 2.90 Å), 7 Ag at 2.72 to 2.91 Å and 2 Pt at 3.10 Å [anticuboctahedron]"}, "lowest_mixture_of_other_formulas": [{"formula": "PdAg3", "space_group": "P4/mmm", "share_of_atoms": 0.429, "formation_energy_eV_per_atom": -0.075, "structure_is_by_analogy": true}, {"formula": "Pd4Ag5", "space_group": "C2/m", "share_of_atoms": 0.321, "formation_energy_eV_per_atom": -0.076, "structure_is_from": "Alexandria"}, {"formula": "PtAg", "space_group": "R-3m", "share_of_atoms": 0.25, "formation_energy_eV_per_atom": -0.082, "structure_is_from": "the Materials Project"}], "energy_above_that_mixture_meV_per_atom": 89}, "notes_on_the_results": {"notes": ["No lower state came from starting with parallel or opposed spins."]}, "run_times": {"relaxation_and_ground_state": ["The learned potential PET-MAD, first guess at the structure, which DFT may not use (8 atoms): 15 s on 4 vCPUs (AMD EPYC).", "r²SCAN single point, 7 runs (8 atoms): from 14 s (320 k-points, light settings) to 35 s (648 k-points) on 4 vCPUs (Intel Xeon), summing to 2.6 min.", "r²SCAN single point, 3 runs (16 atoms, spin-polarised, light settings): from 7 s (120 k-points) to 23 s (160 k-points) on 16 vCPUs, summing to 41 s.", "r²SCAN relaxation, 2 runs (8 atoms): 19 s (324 k-points, 6 steps) and 22 s (648 k-points, 5 steps) on 16 vCPUs (Intel Xeon).", "r²SCAN single point with band energies (8 atoms, 375 k-points, bands at 259 k-points): 16 s on 16 vCPUs (Intel Xeon).", "r²SCAN single point with density of states (8 atoms, 192 k-points, 1,536-point k-mesh for the density of states): 11 s on 16 vCPUs (Intel Xeon).", "r²SCAN+SOC single point with density of states (8 atoms, 192 k-points, 1,536-point k-mesh for the density of states): 46 s on 16 vCPUs (Intel Xeon).", "Together these used 53 vCPU-minutes."]}}